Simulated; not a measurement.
{"formula": "Ba2Pt3RhO12", "space_group": "R-3m", "property": "relaxed structure and formation energy", "method": {"name": "r²SCAN", "program": "our DFT code", "known_error": "On oxides and halides in our tests, it missed measured formation enthalpies by 0.07 eV per atom and volumes by 1% on average. Its competing phases and elements may have used any of our builds. Put on one zero, their energies agreed within 0.13 meV per atom in nine of ten, but about one magnetic run in fifty ended in another state."}, "notes": ["The values with spin–orbit coupling rest on a further run, with no atom moved and the spins started along c. All the others leave it out. In our tests on six compounds, our DFT code and VASP differed by 0.01 eV per atom on average in the coupling's effect on the formation energy.", "The hull is built from a list of measured and predicted phases of these elements, in the same method. Most of those were relaxed by a learned potential and then loosely by DFT, which in a few left the potential's cell as it was.", "In our tests the cohesive energies of 22 transition metals missed by 0.4 eV per atom on average, and a compound carries its elements' errors in proportion.", "The states at the Fermi level are averaged over about 0.1 eV.", "A label such as O1 counts that element's sites, in the structure's order.", "The formation energy is relative to bcc Ba, fcc Pt, fcc Rh and O₂ molecules.", "Our list of phases has no other structure of this formula, so none was compared.", "Without a U, r²SCAN can turn an insulating oxide or halide with moments into a metal.", "The magnetic orders were compared without spin–orbit coupling, which is strong on Pt and Rh, and can change which is lowest.", "r²SCAN can give a metal moments that are too large, or that the real one lacks, and can choose the wrong order."], "caution": "Some of these results are doubtful; see the notes after them.", "structure": {"cell": {"a": 7.032, "c": 17.333}, "sites": [["Ba", "6c", 0, 0, 0.3707], ["Pt", "9d", 0.5, 0, 0.5], ["Rh", "3a", 0, 0, 0], ["O", "18h", 0.1391, 0.8609, 0.1967], ["O", "18h", 0.1379, 0.8621, 0.9445]], "relaxed_in": "r²SCAN", "before_relaxation": {"source": "a calculated one from the Alexandria database", "space_group": "R-3m", "cell": {"a": 7.156, "c": 17.551}, "sites": [["Ba", "6c", 0, 0, 0.3524], ["Pt", "9d", 0.5, 0, 0.5], ["Rh", "3a", 0, 0, 0], ["O", "18h", 0.134, 0.866, 0.2029], ["O", "18h", 0.1344, 0.8656, 0.9433]]}}, "values": {"formation_energy_eV_per_atom": -1.177, "energy_above_hull_meV_per_atom": 65, "cohesive_energy_eV_per_atom": 4.55, "band_gap_eV": 0.0, "states_at_fermi_level_per_eV_per_atom": 0.26, "unenhanced_sommerfeld_coefficient_mJ_per_K2_per_mol_of_atoms": 0.62, "density_g_per_cm3": 7.75, "volume_Å3_per_atom": 13.75, "magnetic_order": "ferromagnetic", "kind_of_order_is_decided_in_this_method": true, "net_moment_μB_per_formula_unit": 5.0, "formation_energy_with_spin_orbit_eV_per_atom": -1.191, "band_gap_with_spin_orbit_eV": 0.0, "states_at_fermi_level_with_spin_orbit_per_eV_per_atom": 0.44, "dimensions_of_bonding": 3, "is_polar": false, "nearest_neighbours_Å": {"Rh–O": 1.93, "Pt–O": 1.96, "Ba–O": 2.87}, "neighbours": {"Ba": "6 O (3 at 2.87 and 3 at 2.93 Å) [BaO₆ octahedron; 9 more O at 3.46 to 3.55 Å]", "Pt": "6 O at 1.96 Å [PtO₆ octahedron, angles 81 to 99°]", "Rh": "6 O at 1.93 Å [RhO₆ octahedron, angles 83 to 97°]", "O1": "2 Pt at 1.96 Å (128° apart) and 1 Ba at 2.93 Å", "O2": "1 Rh at 1.93 Å, 1 Pt at 1.96 Å (Rh–O–Pt 130°) and 1 Ba at 2.87 Å"}, "shortest_distances_of_other_pairs_Å": {"Pt–Pt": 3.52, "Pt–Rh": 3.53}, "lowest_mixture_of_other_formulas": [{"formula": "BaPtO3", "space_group": "P6_3cm", "share_of_atoms": 0.444, "formation_energy_eV_per_atom": -1.738, "structure_is_by_analogy": true}, {"formula": "Ba2Pt7O18", "space_group": "P-1", "share_of_atoms": 0.3, "formation_energy_eV_per_atom": -1.025, "structure_is_by_analogy": true}, {"formula": "RhO2", "space_group": "P4_2/mnm", "share_of_atoms": 0.167, "formation_energy_eV_per_atom": -0.956, "structure_is_from": "the Materials Project"}, {"formula": "O2", "space_group": "C2/m", "share_of_atoms": 0.089, "formation_energy_eV_per_atom": -0.028, "structure_is_from": "the Materials Project"}], "energy_above_that_mixture_meV_per_atom": 65}, "notes_on_the_results": {"notes": ["DFT reaches this structure both by itself and after a learned potential has taken the relaxation's first steps. No distortion of lower symmetry was looked for, except any that an order of spins or orbitals brings, so the crystal may be unstable against one.", "Through its 6 O, Ba shares corners with 9 Pt and 3 Rh. Through its 6 O, Pt shares corners with 6 Ba, 4 Pt (Pt–O–Pt 128°) and 2 Rh. Through its 6 O, Rh shares corners with 6 Ba and 6 Pt.", "The Rh ions lie on a symmetry axis and, by a rough count from the net moment, may have their d level partly filled, and no run started from a Jahn–Teller distortion that alternates from ion to ion. So r²SCAN could have missed a gap that needs such a distortion, or an order of the orbitals or charges."]}, "run_times": {"relaxation_and_ground_state": ["The learned potential PET-MAD, first guess at the structure, which DFT may not use (18 atoms): 13 s on 4 vCPUs (Intel Xeon).", "Our DFT code, r²SCAN single point, 6 runs (18 atoms): from 9 s (50 k-points, spin-polarised) to 21 s (128 k-points, spin-polarised, light settings) on 4 vCPUs (AMD EPYC), summing to 93 s.", "Our DFT code, r²SCAN single point, 9 runs (spin-polarised): from 11 s to 45 s (both of those: 36 atoms, 64 k-points, light settings) on 16 vCPUs (AMD EPYC), summing to 3.9 min.", "Our DFT code, r²SCAN relaxation, 5 runs (spin-polarised): from 14 s (18 atoms, 4×4×4 k-mesh, 6 steps) to 81 s (36 atoms, 196 k-points, 4 steps) on 16 vCPUs (AMD EPYC), summing to 3.8 min.", "Our DFT code, r²SCAN single point with band energies, 2 runs (18 atoms, 392 k-points, spin-polarised): 14 s (bands at 3 k-points) and 32 s (bands at 111 k-points) on 16 vCPUs (AMD EPYC).", "Our DFT code, r²SCAN single point with density of states (18 atoms, 4×4×4 k-mesh, 8×8×8 k-mesh for the density of states, spin-polarised): 21 s on 16 vCPUs (AMD EPYC).", "Our DFT code, r²SCAN+SOC single point with density of states (18 atoms, 4×4×4 k-mesh, 8×8×8 k-mesh for the density of states): 61 s on 16 vCPUs (AMD EPYC).", "Together these used 2.7 vCPU-hours."]}}